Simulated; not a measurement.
{"formula": "TiGe2O6", "space_group": "C2/c", "property": "point defect", "of": {"defect": "O vacancy", "site": ["O", "8f", 0.1346, 0.5232, 0.4444]}, "method": {"name": "DD-RSH-CAM supercell at one k-point, with the atoms held where r²SCAN left them after a search in PBEsol, and corrected for its size", "program": "Our DFT code for the hybrid's energies, with VASP 6.6.1 for the search and the defect's orbitals, our DFT code for the band gap and the permittivities, and pydefect 0.10.1 for the correction", "known_error": "Seven anion vacancies' levels were 0.2 eV from measured ones on average. Those checks against measurement, and any on this hybrid's levels in the notes, took its energies from VASP, and weren't repeated with our DFT code's, which are used here."}, "notes": ["Only the nearest neighbours are listed, so longer bonds may be left out.", "The remaining notes are on the crystal's structure and ground state.", "In a wide-gap oxide of Ti, V, Nb, Ta, Mo or W, the gap in r²SCAN is typically 0 to 15% below the measured edge of absorption, by our tests."], "caution": "Some of these results are doubtful; see the notes after them.", "structure": {"cell": {"a": 9.969, "b": 8.89, "c": 5.554, "beta": 109.84}, "sites": [["Ti", "4e", 0, 0.1019, 0.25], ["Ge", "8f", 0.2049, 0.4139, 0.2572], ["O", "8f", 0.1075, 0.0681, 0.6251], ["O", "8f", 0.1346, 0.5232, 0.4444], ["O", "8f", 0.1418, 0.23, 0.2448]], "relaxed_in": "r²SCAN", "starting_structure": "a calculated one from the Materials Project"}, "values": {"host_band_gap_eV": 7.14, "stable_charges": [2, 0, -2], "transition_levels": [{"charges": "+2/0", "above_valence_band_eV": 4.3, "below_conduction_band_eV": 2.84}, {"charges": "0/-2", "above_valence_band_eV": 6.37, "below_conduction_band_eV": 0.77}]}, "ground_state": {"method": "r²SCAN", "program": "our DFT code", "energy_above_hull_meV_per_atom": 51, "magnetic_order": "none"}, "notes_on_the_results": {"notes": ["Charges from +2 to −2 were calculated, in a supercell of 72 atoms whose images lie 10.0 Å apart. There, at one mean-value k-point, away from Γ, VASP relaxed 16 defect structures with PBEsol, and then, with r²SCAN, the best at each charge that the defect held. A relaxation stops, often at its first step in the second functional, once it is predicted to gain under 4 meV more in the first or 8 meV in the second, and that gain is counted. One that runs out of steps may have up to 50 meV left. The size correction (after Kumagai and Oba) uses a static permittivity of 9.3 to 13.0 by axis. Of the two sites on which it settled, it is on the one that is lowest at a charge of +2, by 0.00 eV in PBEsol. Its other charges were started only there, and on another site its levels may differ.", "VASP then ran DD-RSH-CAM on six of the defect's structures and on the perfect cell, with the atoms held. Those are the states that were stable in r²SCAN or might become so, and the hybrid hasn't tested any other charge. The valence-band top is the perfect cell's highest level, moved by r²SCAN's step from its k-point to the true top, and the gap of 7.1 eV is DD-RSH-CAM's by our DFT code. DD-RSH-CAM's share of exact exchange falls from 100% at short range to 27% at long range, which is the inverse of the crystal's electronic permittivity, and is half way between at 0.4 Å. Where a band edge is made of d levels whose shell isn't full, DD-RSH-CAM's gap can be far too wide: by 1 to 3 eV in the monoxides from MnO to NiO (Liu et al., 2020, J. Phys.: Condens. Matter 32, 015502). In our tests it is 0.7 eV too wide in TiO₂, whose shell is empty, and in LiCoO₂, whose cobalt has no moment, it is 6.5 eV where HSE06 gives 4.2. Our DFT code then ran each of VASP's DD-RSH-CAM supercells again, with its own PAW files, starting from VASP's spins, and sought no other spin. The hybrid's energies and forces, the potentials for its size corrections and the perfect cell's levels are all our DFT code's. VASP's runs give only the shapes and heights of the defect's orbitals, which decide whether a state counts, and the atoms' shares of the spin.", "As the Fermi level rises through the gap, the defect's charge goes from +2 to 0, then −2. (+2/0) lies 4.30 eV above the valence-band top and 2.84 eV below the conduction-band bottom. It takes more than one electron at once (negative U), and there the charge +1 lies 0.17 eV higher. (0/−2) lies 6.37 eV above the valence-band top and 0.77 eV below the conduction-band bottom. It takes more than one electron at once (negative U), and there the charge −1 lies 0.19 eV higher.", "Counting from the valence-band top, the study from r²SCAN's energies, in HSE06's gap of 5.1 eV, has (+2/0) at 2.82 eV; (0/−1) at 4.53 eV; (−1/−2) at 4.69 eV. That puts (+2/0) 2.31 eV, (0/−1) 0.59 eV and (−1/−2) 0.43 eV below HSE06's conduction-band bottom.", "At a charge of +2, one Ge atom nearby moves 1.3 Å away from the site, and then has 4 O at 1.74 to 1.88 Å, while one other Ge atom moves 0.7 Å away from the site. At a charge of 0, its 2 nearest Ge (at first 1.73 Å away) move by 0.2 to 0.4 Å inwards. At a charge of −2, its 2 nearest Ge (at first 1.73 Å away) move by 0.1 to 0.3 Å inwards.", "At a charge of −2, DD-RSH-CAM leaves a force of 1.4 eV/Å, net of any in the perfect cell, on an atom, so that state might gain up to some tenths of an eV by relaxing.", "It didn't settle on every site, so a lower one may have been missed.", "In the study in r²SCAN, the last electron at a charge of −2 is bound hardly more deeply, if at all, than one that traps itself in the perfect crystal, which gains 0.65 eV with its self-interaction avoided. So it may belong or pass to the host, and that charge may not be stable.", "The remaining notes are on the crystal's structure and ground state.", "The crystal's relaxation moved far from the starting structure."]}, "run_times": {"this_property": ["Our DFT code, r²SCAN DFPT permittivity and Born charges with their ground state (18 atoms, 36 k-points, further k-points of its own for the field's response): 47 s on 4 vCPUs (Intel Xeon 6975P-C).", "Our DFT code, RPA@r²SCAN dielectric matrix at one q-point with its ground state (18 atoms, 2 k-points, 966 empty bands, 150 eV screening cutoff): 23 s on 16 vCPUs (AMD EPYC).", "Our DFT code, DD-RSH-CAM single point (18 atoms, 30 k-points): 42 s on 16 vCPUs (Intel Xeon).", "Our DFT code, DD-RSH-CAM's screened stand-in single point with band energies (18 atoms, 30 k-points, bands at 3 k-points): 47 s on 16 vCPUs (AMD EPYC).", "Our DFT code, r²SCAN single point (18 atoms, 36 k-points): 6 s on 4 vCPUs (AMD EPYC).", "Our DFT code, HSE06 single point with band energies (18 atoms, 30 k-points, bands at 3 k-points): 42 s on 16 vCPUs (AMD EPYC).", "Our DFT code, r²SCAN single point with band energies (18 atoms, 90 k-points, bands at 4 k-points): 39 s on 4 vCPUs (AMD EPYC 7R43).", "Our DFT code, r²SCAN DFPT Γ-point phonons, permittivity and Born charges with their ground state (18 atoms, 36 k-points, further k-points of its own for the field's response): 60 s on 16 vCPUs (Intel Xeon).", "pydefect, finite-size charge corrections, 31 runs: 2 to 7 s each on 4 vCPUs, summing to 81 s.", "Our DFT code, DD-RSH-CAM single point of a supercell, 7 runs (1 k-point): from 3.0 min (72 atoms) to 31 min (71 atoms, spin-polarised) on 4 vCPUs (Intel Xeon), summing to 80 min.", "Its runs, timed or not, include those on the perfect crystal, and the semilocal search for the defect's structures."]}}